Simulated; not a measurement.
{"formula": "MnSO4", "space_group": "Cmcm", "property": "surface energy and band edges", "of": {"face": "(1 1 0)", "termination": "half a plane of Mn, with O at 1.03 Å beneath it as cut"}, "method": {"name": "r²SCAN+U (U = 1.7 eV on Mn) on a slab, with HSE06 for the band edges that are marked so", "program": "dft", "known_error": "Magnets with a gap are untested, and on ten faces of other crystals ionisation energies were on average 0.8 eV too low in r²SCAN and 0.4 eV off in HSE06, and up to 1.7 and 1.1 too low. No slab in those tests had a U."}, "notes": ["The slab was started in the crystal's magnetic order, and no other was tried at the face.", "The band edges are the crystal's own, and leave out the face's states in the gap.", "The moments are sizes, for each element's outermost atoms, however deep those lie. Each is within a sphere whose radius is about 0.4 of its atom's shortest bond, so a change in that bond at the face changes the value by that alone.", "The cut leaves half of one plane on each side, and a face that ends in a whole plane can have very different values.", "The cut breaks 18.2 Mn–O (2.11 to 2.24 Å) bonds per nm², for the two new faces together.", "With a U, the d or f electrons at a face may have several states, and no other was sought.", "The slab is bare and stoichiometric. A learned potential (PET-OMat) chose its cut and starting positions, from which r²SCAN+U relaxed it, with its middle held. A reconstruction may have been missed.", "The remaining notes are on the crystal's structure and ground state.", "In our tests on oxides of divalent Mn or Ni, the gap in r²SCAN with a U was mostly too narrow, by up to 1.8 eV.", "r²SCAN+U can choose the wrong magnetic order, or give one to a crystal that really has none."], "caution": "Some of these results are doubtful; see the notes after them.", "values": {"surface_energy_J_per_m2": 0.75, "ionisation_energy_eV": 6.52, "electron_affinity_eV": 1.67, "ionisation_energy_hse06_eV": 7.24, "electron_affinity_hse06_eV": 1.27, "gap_at_face_eV": 4.24, "filled_surface_states_above_valence_top_eV": 0.28, "empty_surface_states_below_conduction_bottom_eV": 0.33, "tensile_surface_stress_averaged_over_directions_N_per_m": -1.0, "outer_atoms_move_out_from_slab_middle_A": {"Mn": -1.03}, "moment_within_spheres_of_topmost_atoms_μB": {"Mn": 4.04}, "their_moment_within_spheres_in_the_crystal_μB": {"Mn": 4.25}}, "structure": {"cell": {"a": 5.285, "b": 8.078, "c": 6.826}, "sites": [["Mn", "4a", 0, 0, 0], ["S", "4c", 0, 0.3536, 0.25], ["O", "8f", 0, 0.2544, 0.0709], ["O", "8g", 0.2302, 0.4622, 0.25]], "relaxed_in": "r²SCAN+U (U = 1.7 eV on Mn)", "starting_structure": "a measured one from the Crystallography Open Database", "slab": {"atoms": 60, "thickness_A": 22.1, "surface_cell": {"a": 4.83, "b": 6.83, "gamma": 90.0}}}, "ground_state": {"method": "r²SCAN+U", "program": "dft", "energy_above_hull_meV_per_atom": 0, "magnetic_order": "antiferromagnetic"}, "notes_on_the_results": {"notes": ["Relaxing moves Mn atoms by up to 1.1 Å, so the values are of a face that has rearranged, and may no longer end as it was cut.", "Another cut of this face gives 0.73 J/m².", "The remaining notes are on the crystal's structure and ground state.", "In rougher runs, whose k-points may differ, another magnetic order has nearly the lowest one's energy, and a gap in r²SCAN+U that is about 0.6 eV narrower."]}, "run_times": {"this_property": ["The learned potential PET-OMat, first guess at the structure, which DFT may not use (12 atoms): 12 s on 4 vCPUs (AMD EPYC).", "The learned potential PET-OMat, screening and relaxations of candidate slabs, 3 runs (at most 96 atoms): from 2.0 min (1 face) to 10 min (13 faces) on 16 vCPUs (AMD EPYC), summing to 14 min.", "r²SCAN+U relaxation in a fixed cell, 8 runs (spin-polarised, cell with vacuum): from 33 s (36 atoms, 12 k-points, 5 steps) to 1.8 min (60 atoms, 12 k-points, 7 steps) on 16 vCPUs (AMD EPYC), summing to 8.8 min.", "r²SCAN+U single point, 13 runs (spin-polarised): from 13 s (24 atoms, 60 k-points) to 66 s (60 atoms, 15 k-points, cell with vacuum) on 16 vCPUs (AMD EPYC), summing to 7.0 min.", "r²SCAN+U single point, 2 runs (12 atoms, spin-polarised): 17 s (90 k-points) and 20 s (80 k-points) on 4 vCPUs (AMD EPYC).", "r²SCAN+U single point with band energies, 4 runs (spin-polarised, cell with vacuum): from 88 s (72 atoms, 8 k-points, bands at 18 k-points) to 2.6 min (60 atoms, 15 k-points, bands at 29 k-points) on 16 vCPUs (AMD EPYC), summing to 7.9 min.", "r²SCAN+U single point with band energies, 2 runs (12 atoms, bands at 1 k-point, spin-polarised): 13 s (48 k-points) and 13 s (63 k-points) on 4 vCPUs (AMD EPYC).", "HSE06 single point with band energies (12 atoms, 48 k-points, bands at 4 k-points, spin-polarised): 27 s on 16 vCPUs (AMD EPYC).", "HSE06 single point, 4 runs (6 k-points, spin-polarised, cell with vacuum): from 11 min (36 atoms) to 30 min (48 atoms) on 16 vCPUs (AMD EPYC), summing to 80 min.", "Together these used 32 vCPU-hours.", "These runs were for 4 cuts of its faces together."]}}